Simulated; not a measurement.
{"formula": "Na2BeGeO4", "space_group": "P2_1/c", "property": "electric field gradients and quadrupole couplings", "method": {"name": "r²SCAN", "program": "dft", "known_error": "In our tests on 74 crystals, 83 quadrupole couplings of various elements lay typically 10% from the measured ones, and within 25% four times in five, though small ones can be far off."}, "notes": ["The gradients are for atoms at rest. Vzz is the tensor's principal value of largest size. A coupling is the size of eQVzz/h, for the isotope's tabulated quadrupole moment Q (Stone, IAEA, INDC(NDS)-0833, 2021). A site's number counts its element's sites in the structure's order.", "The remaining notes are on the crystal's structure and ground state.", "The gap in r²SCAN is typically 20 to 30% too narrow, by our tests."], "caution": "Some of these results are doubtful; see the notes after them.", "structure": {"cell": {"a": 7.221, "b": 4.996, "c": 10.088, "beta": 90.29}, "sites": [["Na", "4e", 0.0009, 0.2096, 0.3906], ["Na", "4e", 0.2606, 0.6844, 0.3627], ["Be", "4e", 0.4995, 0.6566, 0.0871], ["Ge", "4e", 0.279, 0.1557, 0.1601], ["O", "4e", 0.0517, 0.2379, 0.1222], ["O", "4e", 0.3123, 0.6882, 0.6269], ["O", "4e", 0.3142, 0.218, 0.3306], ["O", "4e", 0.4545, 0.171, 0.5747]], "relaxed_in": "r²SCAN", "starting_structure": "a calculated one from the Materials Project"}, "values": {"sites": {"Na1": {"Vzz_1e21_V_per_m2": -0.85, "asymmetry": 0.81, "Vzz_axis": "along a (towards a neighbouring O)", "isotope": "23Na", "quadrupole_coupling_size_MHz": 2.13, "highest_NQR_line_MHz": 1.18}, "Na2": {"Vzz_1e21_V_per_m2": -1.41, "asymmetry": 0.34, "Vzz_axis": "at 16° to its shortest bond (to O)", "isotope": "23Na", "quadrupole_coupling_size_MHz": 3.53, "highest_NQR_line_MHz": 1.8}, "Be": {"Vzz_1e21_V_per_m2": 0.28, "asymmetry": 0.89, "isotope": "9Be", "quadrupole_coupling_size_MHz": 0.355, "highest_NQR_line_MHz": 0.2}, "Ge": {"Vzz_1e21_V_per_m2": -4.87, "asymmetry": 0.44, "isotope": "73Ge", "quadrupole_coupling_size_MHz": 23.1, "highest_NQR_line_MHz": 3.79}, "O1": {"Vzz_1e21_V_per_m2": 9.35, "asymmetry": 0.07, "isotope": "17O", "quadrupole_coupling_size_MHz": 5.79, "highest_NQR_line_MHz": 1.73}, "O2": {"Vzz_1e21_V_per_m2": 8.43, "asymmetry": 0.14, "isotope": "17O", "quadrupole_coupling_size_MHz": 5.22, "highest_NQR_line_MHz": 1.56}, "O3": {"Vzz_1e21_V_per_m2": 8.31, "asymmetry": 0.2, "isotope": "17O", "quadrupole_coupling_size_MHz": 5.14, "highest_NQR_line_MHz": 1.53}, "O4": {"Vzz_1e21_V_per_m2": 8.45, "asymmetry": 0.47, "isotope": "17O", "quadrupole_coupling_size_MHz": 5.23, "highest_NQR_line_MHz": 1.51}}}, "ground_state": {"method": "r²SCAN", "program": "dft", "energy_above_hull_meV_per_atom": 0, "magnetic_order": "none"}, "notes_on_the_results": {"notes": ["Where the asymmetry is near 1, Vzz's sign and axis say little."]}, "run_times": {"this_property": ["r²SCAN single point with electric field gradients (32 atoms, 108 k-points): 11 s on 16 vCPUs (AMD EPYC)."]}}